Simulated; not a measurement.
{"material": "amorphous Al₀.₅Ta₀.₅O₁.₂₂N₀.₅₂ on 4H-SiC", "family": "amorphous insulators on GaN and silicon carbide", "design": {"channel": "4H-SiC", "host": "Al", "guest": "Ta", "share": 0.5, "nitrogen": 0.3}, "what": "one periodic stack of amorphous Al₀.₅Ta₀.₅O₁.₂₂N₀.₅₂ and 4H-SiC(0001), with two interfaces", "formula": "Al20Ta20C120H24N24O56Si120", "method": "Quenched from the melt with the learned potential PET-MAD, and partly relaxed in r²SCAN with the channel's inner planes held. The barriers use this stack's line-up, HSE06 edges for the channel, and dielectric-dependent PBE0 edges for the vibrating glass. The channel is two mirrored halves, whose backs are capped with hydrogen and face each other across a gap.", "check_against_measurements": {"summary": "Barriers for holes were compared with 18 photoemission values from three groups, mostly of simple oxides on GaN. A change of insulator within one group's values was 0.63 eV off, against 1.03 eV for predicting no change, but among the metal oxides alone it was hardly better than predicting no change. Barriers for electrons failed the same check (1.6 eV off, no better than no change), and oxynitrides, the interface's own dipole and the other properties are unchecked.", "properties": {"barrier for holes": {"bar": "missed, with an error in a change of 0.63 eV, where 0.5 was allowed and predicting no change gives 1.03", "least_change_taken_as_resolved": "0.65 eV"}}, "failed": {"barrier for electrons": "an error in a change of 1.63 eV, against a bar of 0.50 and 1.60 for predicting no change"}}, "known_limit": "Against 12 measured cases on GaN and SiC, ten of this method's conduction edges were within about 0.8 eV, as often high as low. MgO's was about 3 eV too low, and that of an oxide of Al and Ti 1.5 eV too high. So a change in the barrier for electrons between insulators was no better than predicting none.", "caveats": ["By our own rule, a cell is partly crystallised if its cations' strongest Bragg peak is over half a perfect crystal's. Glassy ones have 0.15 to 0.4 of it, and some lie between.", "The hybrid's gaps of these glasses can miss those of real films by about 2 eV either way. Silica's is 9.9 eV against a measured 8.9 (Afanas'ev and Stesmans, 2000), and MgO's barriers on GaN are 2.3 eV for holes and 0.1 for electrons, against a measured 1.2 and 2.8 (Supardan and colleagues, 2019)."], "against_photoemission": "This very pair wasn't compared. In the check's Al₂O₃ on 4H-SiC, the insulator's conduction edge over the channel's valence edge is 0.82 eV below one group's measured value, and the barrier for holes is 0.71 eV above one group's measured value. In the check's Al₂Hf₂O₇ on 4H-SiC, the insulator's conduction edge over the channel's valence edge is 0.24 eV below one group's measured value, and the barrier for holes is 1.01 eV above one group's measured value. Nitrogen moves the valence edge, and this design may miss by another amount.", "quench_ps": 14.1, "partly_crystallised": false, "strongest_bragg_peak_of_the_cations": 0.247, "barriers_ev": {"electrons": 0.073, "holes": 1.269}, "r2scan_gap_at_one_k_point_ev": 2.204, "largest_force_left_ev_angstrom": 0.107, "structure_from_learned_potential": {"lattice_angstrom": [[9.228, 5.328, 0.0], [-9.228, 5.328, 0.0], [0.0, 0.0, 45.308]], "sites_fractional": [["Si", 0.9954, 0.4975, 0.6068], ["Si", 0.1632, 0.8382, 0.6067], ["Si", 0.9961, 1.0, 0.6034], ["Si", 0.1652, 0.3337, 0.6035], ["Si", 0.3288, 0.6701, 0.6035], ["Si", 0.3336, 0.1693, 0.6043], ["Si", 0.5022, 0.5047, 0.6048], ["Si", 0.6622, 0.8324, 0.6038], ["Si", 0.4932, 0.0016, 0.6057], ["Si", 0.67, 0.3368, 0.6055], ["Si", 0.8325, 0.668, 0.6039], ["Si", 0.8311, 0.1651, 0.6059], ["C", 0.1613, 0.6674, 0.5922], ["C", 0.3311, 0.0016, 0.5904], ["C", 0.1652, 0.167, 0.5909], ["C", 0.3333, 0.5029, 0.5915], ["C", 0.4968, 0.8364, 0.5911], ["C", 0.5017, 0.3376, 0.5912], ["C", 0.6652, 0.6686, 0.5899], ["C", 0.8298, 0.0002, 0.5909], ["C", 0.6644, 0.166, 0.5922], ["C", 0.8337, 0.5009, 0.5907], ["C", 0.9982, 0.8353, 0.5907], ["C", 0.9975, 0.3322, 0.5913], ["Si", 0.165, 0.6667, 0.55], ["Si", 0.3331, 0.0001, 0.5493], ["Si", 0.1664, 0.1664, 0.5491], ["Si", 0.3336, 0.5006, 0.5492], ["Si", 0.4993, 0.8344, 0.5492], ["Si", 0.5009, 0.3344, 0.5495], ["Si", 0.6664, 0.6667, 0.5489], ["Si", 0.8326, 0.0001, 0.5492], ["Si", 0.666, 0.1665, 0.5498], ["Si", 0.8335, 0.4999, 0.5494], ["Si", 0.0, 0.8336, 0.5493], ["Si", 0.9991, 0.3331, 0.5495], ["C", 0.1667, 0.5, 0.5355], ["C", 0.3333, 0.8333, 0.5355], ["C", 0.1667, 1.0, 0.5355], ["C", 0.3333, 0.3333, 0.5355], ["C", 0.5, 0.6667, 0.5355], ["C", 0.5, 0.1667, 0.5355], ["C", 0.6667, 0.5, 0.5355], ["C", 0.8333, 0.8333, 0.5355], ["C", 0.6667, 1.0, 0.5355], ["C", 0.8333, 0.3333, 0.5355], ["C", 0.0, 0.6667, 0.5355], ["C", 0.0, 0.1667, 0.5355], ["Si", 0.1667, 0.5, 0.4937], ["Si", 0.3333, 0.8333, 0.4937], ["Si", 0.1667, 1.0, 0.4937], ["Si", 0.3333, 0.3333, 0.4937], ["Si", 0.5, 0.6667, 0.4937], ["Si", 0.5, 0.1667, 0.4937], ["Si", 0.6667, 0.5, 0.4937], ["Si", 0.8333, 0.8333, 0.4937], ["Si", 0.6667, 1.0, 0.4937], ["Si", 0.8333, 0.3333, 0.4937], ["Si", 0.0, 0.6667, 0.4937], ["Si", 0.0, 0.1667, 0.4937], ["C", 0.1667, 0.6667, 0.4798], ["C", 0.3333, 0.0, 0.4798], ["C", 0.1667, 0.1667, 0.4798], ["C", 0.3333, 0.5, 0.4798], ["C", 0.5, 0.8333, 0.4798], ["C", 0.5, 0.3333, 0.4798], ["C", 0.6667, 0.6667, 0.4798], ["C", 0.8333, 0.0, 0.4798], ["C", 0.6667, 0.1667, 0.4798], ["C", 0.8333, 0.5, 0.4798], ["C", 0.0, 0.8333, 0.4798], ["C", 0.0, 0.3333, 0.4798], ["Si", 0.1667, 0.6667, 0.4381], ["Si", 0.3333, 0.0, 0.4381], ["Si", 0.1667, 0.1667, 0.4381], ["Si", 0.3333, 0.5, 0.4381], ["Si", 0.5, 0.8333, 0.4381], ["Si", 0.5, 0.3333, 0.4381], ["Si", 0.6667, 0.6667, 0.4381], ["Si", 0.8333, 0.0, 0.4381], ["Si", 0.6667, 0.1667, 0.4381], ["Si", 0.8333, 0.5, 0.4381], ["Si", 0.0, 0.8333, 0.4381], ["Si", 0.0, 0.3333, 0.4381], ["C", 1.0, 0.5, 0.4243], ["C", 0.1667, 0.8333, 0.4243], ["C", 0.0, 0.0, 0.4243], ["C", 0.1667, 0.3333, 0.4243], ["C", 0.3333, 0.6667, 0.4243], ["C", 0.3333, 0.1667, 0.4243], ["C", 0.5, 0.5, 0.4243], ["C", 0.6667, 0.8333, 0.4243], ["C", 0.5, 1.0, 0.4243], ["C", 0.6667, 0.3333, 0.4243], ["C", 0.8333, 0.6667, 0.4243], ["C", 0.8333, 0.1667, 0.4243], ["Si", 1.0, 0.5, 0.3826], ["Si", 0.1667, 0.8333, 0.3826], ["Si", 0.0, 0.0, 0.3826], ["Si", 0.1667, 0.3333, 0.3826], ["Si", 0.3333, 0.6667, 0.3826], ["Si", 0.3333, 0.1667, 0.3826], ["Si", 0.5, 0.5, 0.3826], ["Si", 0.6667, 0.8333, 0.3826], ["Si", 0.5, 1.0, 0.3826], ["Si", 0.6667, 0.3333, 0.3826], ["Si", 0.8333, 0.6667, 0.3826], ["Si", 0.8333, 0.1667, 0.3826], ["C", 0.1667, 0.6667, 0.3686], ["C", 0.3333, 0.0, 0.3686], ["C", 0.1667, 0.1667, 0.3686], ["C", 0.3333, 0.5, 0.3686], ["C", 0.5, 0.8333, 0.3686], ["C", 0.5, 0.3333, 0.3686], ["C", 0.6667, 0.6667, 0.3686], ["C", 0.8333, 0.0, 0.3686], ["C", 0.6667, 0.1667, 0.3686], ["C", 0.8333, 0.5, 0.3686], ["C", 0.0, 0.8333, 0.3686], ["C", 0.0, 0.3333, 0.3686], ["H", 0.1667, 0.6667, 0.345], ["H", 0.3333, 0.0, 0.345], ["H", 0.1667, 0.1667, 0.345], ["H", 0.3333, 0.5, 0.345], ["H", 0.5, 0.8333, 0.345], ["H", 0.5, 0.3333, 0.345], ["H", 0.6667, 0.6667, 0.345], ["H", 0.8333, 0.0, 0.345], ["H", 0.6667, 0.1667, 0.345], ["H", 0.8333, 0.5, 0.345], ["H", 0.0, 0.8333, 0.345], ["H", 0.0, 0.3333, 0.345], ["Si", 0.0024, 0.5042, 0.0012], ["Si", 0.1672, 0.8352, 0.0001], ["Si", 0.0007, 0.004, 0.9995], ["Si", 0.1699, 0.3371, 0.001], ["Si", 0.3356, 0.6697, 0.0002], ["Si", 0.3315, 0.1672, 0.9985], ["Si", 0.5031, 0.5054, 0.9993], ["Si", 0.6702, 0.8368, 0.0], ["Si", 0.5045, 0.0044, 1.0], ["Si", 0.6689, 0.3342, 0.9998], ["Si", 0.8321, 0.6654, 0.0002], ["Si", 0.8356, 0.1679, 0.9998], ["C", 0.1699, 0.6709, 0.0143], ["C", 0.3353, 0.0021, 0.0131], ["C", 0.1676, 0.1687, 0.014], ["C", 0.3363, 0.5035, 0.0144], ["C", 0.5026, 0.8367, 0.0137], ["C", 0.5003, 0.3347, 0.0121], ["C", 0.6682, 0.6697, 0.0142], ["C", 0.8353, 0.0024, 0.0141], ["C", 0.6693, 0.1691, 0.0139], ["C", 0.833, 0.5002, 0.0146], ["C", 0.0004, 0.8352, 0.0132], ["C", 0.0012, 0.3349, 0.0137], ["Si", 0.1675, 0.6678, 0.0557], ["Si", 0.3337, 0.0003, 0.0552], ["Si", 0.1669, 0.1669, 0.0555], ["Si", 0.3342, 0.5008, 0.0557], ["Si", 0.5004, 0.8339, 0.0554], ["Si", 0.4998, 0.3336, 0.0548], ["Si", 0.6667, 0.6671, 0.0556], ["Si", 0.8337, 0.0003, 0.0556], ["Si", 0.6672, 0.1671, 0.0556], ["Si", 0.8329, 0.4999, 0.0558], ["Si", 1.0, 0.8336, 0.0553], ["Si", 0.9999, 0.3333, 0.0555], ["C", 0.1667, 0.5, 0.0693], ["C", 0.3333, 0.8333, 0.0693], ["C", 0.1667, 1.0, 0.0693], ["C", 0.3333, 0.3333, 0.0693], ["C", 0.5, 0.6667, 0.0693], ["C", 0.5, 0.1667, 0.0693], ["C", 0.6667, 0.5, 0.0693], ["C", 0.8333, 0.8333, 0.0693], ["C", 0.6667, 1.0, 0.0693], ["C", 0.8333, 0.3333, 0.0693], ["C", 0.0, 0.6667, 0.0693], ["C", 0.0, 0.1667, 0.0693], ["Si", 0.1667, 0.5, 0.1111], ["Si", 0.3333, 0.8333, 0.1111], ["Si", 0.1667, 1.0, 0.1111], ["Si", 0.3333, 0.3333, 0.1111], ["Si", 0.5, 0.6667, 0.1111], ["Si", 0.5, 0.1667, 0.1111], ["Si", 0.6667, 0.5, 0.1111], ["Si", 0.8333, 0.8333, 0.1111], ["Si", 0.6667, 1.0, 0.1111], ["Si", 0.8333, 0.3333, 0.1111], ["Si", 0.0, 0.6667, 0.1111], ["Si", 0.0, 0.1667, 0.1111], ["C", 0.1667, 0.6667, 0.1251], ["C", 0.3333, 0.0, 0.1251], ["C", 0.1667, 0.1667, 0.1251], ["C", 0.3333, 0.5, 0.1251], ["C", 0.5, 0.8333, 0.1251], ["C", 0.5, 0.3333, 0.1251], ["C", 0.6667, 0.6667, 0.1251], ["C", 0.8333, 0.0, 0.1251], ["C", 0.6667, 0.1667, 0.1251], ["C", 0.8333, 0.5, 0.1251], ["C", 0.0, 0.8333, 0.1251], ["C", 0.0, 0.3333, 0.1251], ["Si", 0.1667, 0.6667, 0.1667], ["Si", 0.3333, 0.0, 0.1667], ["Si", 0.1667, 0.1667, 0.1667], ["Si", 0.3333, 0.5, 0.1667], ["Si", 0.5, 0.8333, 0.1667], ["Si", 0.5, 0.3333, 0.1667], ["Si", 0.6667, 0.6667, 0.1667], ["Si", 0.8333, 0.0, 0.1667], ["Si", 0.6667, 0.1667, 0.1667], ["Si", 0.8333, 0.5, 0.1667], ["Si", 0.0, 0.8333, 0.1667], ["Si", 0.0, 0.3333, 0.1667], ["C", 1.0, 0.5, 0.1805], ["C", 0.1667, 0.8333, 0.1805], ["C", 0.0, 0.0, 0.1805], ["C", 0.1667, 0.3333, 0.1805], ["C", 0.3333, 0.6667, 0.1805], ["C", 0.3333, 0.1667, 0.1805], ["C", 0.5, 0.5, 0.1805], ["C", 0.6667, 0.8333, 0.1805], ["C", 0.5, 1.0, 0.1805], ["C", 0.6667, 0.3333, 0.1805], ["C", 0.8333, 0.6667, 0.1805], ["C", 0.8333, 0.1667, 0.1805], ["Si", 1.0, 0.5, 0.2223], ["Si", 0.1667, 0.8333, 0.2223], ["Si", 0.0, 0.0, 0.2223], ["Si", 0.1667, 0.3333, 0.2223], ["Si", 0.3333, 0.6667, 0.2223], ["Si", 0.3333, 0.1667, 0.2223], ["Si", 0.5, 0.5, 0.2223], ["Si", 0.6667, 0.8333, 0.2223], ["Si", 0.5, 1.0, 0.2223], ["Si", 0.6667, 0.3333, 0.2223], ["Si", 0.8333, 0.6667, 0.2223], ["Si", 0.8333, 0.1667, 0.2223], ["C", 0.1667, 0.6667, 0.2362], ["C", 0.3333, 0.0, 0.2362], ["C", 0.1667, 0.1667, 0.2362], ["C", 0.3333, 0.5, 0.2362], ["C", 0.5, 0.8333, 0.2362], ["C", 0.5, 0.3333, 0.2362], ["C", 0.6667, 0.6667, 0.2362], ["C", 0.8333, 0.0, 0.2362], ["C", 0.6667, 0.1667, 0.2362], ["C", 0.8333, 0.5, 0.2362], ["C", 0.0, 0.8333, 0.2362], ["C", 0.0, 0.3333, 0.2362], ["H", 0.1667, 0.6667, 0.2598], ["H", 0.3333, 0.0, 0.2598], ["H", 0.1667, 0.1667, 0.2598], ["H", 0.3333, 0.5, 0.2598], ["H", 0.5, 0.8333, 0.2598], ["H", 0.5, 0.3333, 0.2598], ["H", 0.6667, 0.6667, 0.2598], ["H", 0.8333, 0.0, 0.2598], ["H", 0.6667, 0.1667, 0.2598], ["H", 0.8333, 0.5, 0.2598], ["H", 0.0, 0.8333, 0.2598], ["H", 0.0, 0.3333, 0.2598], ["N", 0.1655, 0.8557, 0.6436], ["O", 0.2098, 0.9127, 0.6962], ["O", 0.7018, 0.535, 0.9084], ["N", 0.6059, 0.5862, 0.7506], ["O", 0.8335, 0.1559, 0.9634], ["O", 0.9768, 0.2114, 0.7436], ["Al", 0.3142, 0.8724, 0.6675], ["N", 0.4985, 0.6761, 0.9131], ["N", 0.8295, 0.1162, 0.8512], ["N", 0.0022, 0.011, 0.9611], ["Al", 0.5404, 0.2705, 0.8339], ["N", 0.6663, 0.0151, 0.9154], ["Ta", 0.2684, 0.4757, 0.8223], ["O", 0.3468, 0.5018, 0.6882], ["N", 0.7405, 0.867, 0.7432], ["Al", 0.3598, 0.8573, 0.84], ["Al", 0.4964, 0.1828, 0.657], ["O", 0.4756, 0.0092, 0.6432], ["Al", 0.8378, 0.4938, 0.9437], ["Ta", 0.4471, 0.4193, 0.768], ["Ta", 0.3599, 0.2097, 0.8967], ["O", 0.7616, 0.0452, 0.6965], ["O", 0.1607, 0.5029, 0.9167], ["N", 0.9097, 0.86, 0.6896], ["O", 0.7858, 0.7654, 0.8033], ["O", 0.9806, 0.4723, 0.6423], ["N", 0.6504, 0.0809, 0.7475], ["N", 0.6859, 0.5196, 0.6969], ["O", 0.7869, 0.3151, 0.7029], ["Al", 0.2377, 0.7474, 0.7856], ["O", 0.1876, 0.3541, 0.9649], ["O", 0.1637, 0.8426, 0.9626], ["O", 0.6305, 0.7644, 0.6949], ["N", 0.1889, 0.0161, 0.9046], ["O", 0.5786, 0.3284, 0.7494], ["O", 0.9217, 0.7094, 0.7397], ["Ta", 0.6868, 0.6633, 0.9354], ["Al", 0.5687, 0.023, 0.7879], ["Al", 0.6466, 0.1793, 0.9347], ["O", 0.4889, 0.1848, 0.6942], ["O", 0.3101, 0.147, 0.9629], ["O", 0.9839, 0.9986, 0.6403], ["Al", 0.8607, 0.3241, 0.6647], ["O", 0.5244, 0.014, 0.9633], ["Ta", 0.8989, 0.6742, 0.8112], ["N", 0.9847, 0.6378, 0.9134], ["O", 0.3855, 0.1982, 0.8561], ["O", 0.472, 0.776, 0.7556], ["Al", 0.0133, 0.1748, 0.8661], ["Ta", 0.1171, 0.8633, 0.7341], ["O", 0.9748, 0.078, 0.7987], ["Al", 0.0772, 0.8938, 0.8707], ["Ta", 0.6249, 0.7498, 0.7748], ["Ta", 0.8587, 0.0218, 0.9354], ["O", 0.1406, 0.3396, 0.85], ["O", 0.4988, 0.974, 0.8652], ["Al", 0.3683, 0.9688, 0.8923], ["Al", 0.9828, 0.3683, 0.9041], ["O", 0.234, 0.8796, 0.8622], ["N", 0.4918, 0.1581, 0.9109], ["Al", 0.671, 0.0005, 0.8744], ["Ta", 0.1397, 0.663, 0.9363], ["O", 0.8194, 0.4919, 0.7942], ["Al", 0.0963, 0.9507, 0.6685], ["Ta", 0.1018, 0.1746, 0.766], ["Ta", 0.3316, 0.4917, 0.9393], ["Ta", 0.8473, 0.5272, 0.8778], ["Ta", 0.493, 0.6672, 0.8693], ["N", 0.1356, 0.0255, 0.7538], ["O", 0.3347, 0.8294, 0.9172], ["O", 0.6843, 0.3983, 0.855], ["O", 0.3412, 0.6803, 0.8499], ["N", 0.339, 0.6757, 0.962], ["O", 0.8218, 0.8512, 0.9148], ["O", 0.1516, 0.1341, 0.6848], ["N", 0.6658, 0.8274, 0.8577], ["O", 0.3368, 0.6841, 0.6402], ["O", 0.8312, 0.1588, 0.6427], ["Al", 0.661, 0.3381, 0.783], ["O", 0.4383, 0.4988, 0.8487], ["O", 0.4293, 0.8201, 0.6892], ["O", 0.8204, 0.6594, 0.6392], ["O", 0.3352, 0.3673, 0.9092], ["O", 0.24, 0.3199, 0.7958], ["O", 0.22, 0.7816, 0.7484], ["O", 0.0041, 0.3077, 0.6878], ["O", 0.9803, 0.1933, 0.9051], ["O", 0.5189, 0.357, 0.8019], ["O", 0.0818, 0.766, 0.7973], ["O", 0.5185, 0.5226, 0.642], ["Ta", 0.1769, 0.3152, 0.68], ["O", 0.4475, 0.5726, 0.7939], ["Al", 0.6817, 0.5111, 0.6571], ["Ta", 0.4717, 0.6766, 0.6673], ["N", 0.6512, 0.8234, 0.6419], ["O", 0.1913, 0.5714, 0.8007], ["O", 0.0083, 0.0064, 0.8561], ["O", 0.6182, 0.1915, 0.807], ["N", 0.0049, 0.5244, 0.9644], ["Ta", 0.5915, 0.9067, 0.7258], ["Al", 0.8282, 0.1944, 0.7231], ["Al", 0.1599, 0.9992, 0.9456], ["O", 0.8129, 0.3406, 0.9187], ["O", 0.6812, 0.3292, 0.9632], ["O", 0.9599, 0.4412, 0.8709], ["N", 0.9304, 0.7038, 0.8536], ["N", 0.5031, 0.5216, 0.9612], ["N", 0.6754, 0.8449, 0.9615], ["Al", 0.6284, 0.3323, 0.7115], ["O", 0.1748, 0.3348, 0.6398], ["N", 0.3899, 0.8988, 0.8022], ["Ta", 0.8143, 0.9451, 0.6679], ["O", 0.6716, 0.936, 0.8001], ["Ta", 0.5121, 0.8423, 0.9377], ["Ta", 0.8257, 0.9696, 0.8276], ["Ta", 0.7637, 0.7001, 0.7178], ["N", 0.8109, 0.6433, 0.9628], ["N", 0.6724, 0.3374, 0.644], ["O", 0.3458, 0.1782, 0.64], ["O", 0.2892, 0.3276, 0.7421]]}, "structure_after_r2scan": {"lattice_angstrom": [[9.228, 5.328, 0.0], [-9.228, 5.328, 0.0], [0.0, 0.0, 45.308]], "sites_fractional": [["Si", 0.995, 0.4953, 0.6068], ["Si", 0.163, 0.8357, 0.6066], ["Si", 0.9958, 0.9975, 0.6034], ["Si", 0.1648, 0.3315, 0.6037], ["Si", 0.3285, 0.6681, 0.6037], ["Si", 0.3334, 0.1678, 0.6044], ["Si", 0.5016, 0.5028, 0.6045], ["Si", 0.662, 0.8303, 0.6039], ["Si", 0.493, 0.9993, 0.6053], ["Si", 0.669, 0.3341, 0.6053], ["Si", 0.8315, 0.665, 0.6039], ["Si", 0.8307, 0.1637, 0.6058], ["C", 0.1612, 0.6652, 0.5923], ["C", 0.3306, 1.0, 0.5904], ["C", 0.1647, 0.1651, 0.5911], ["C", 0.3325, 0.5011, 0.5917], ["C", 0.4964, 0.8344, 0.5911], ["C", 0.501, 0.3358, 0.5911], ["C", 0.6651, 0.6668, 0.5899], ["C", 0.8297, 0.9987, 0.591], ["C", 0.6641, 0.1641, 0.592], ["C", 0.8334, 0.4989, 0.5907], ["C", 0.9974, 0.8328, 0.5908], ["C", 0.9977, 0.3307, 0.5914], ["Si", 0.165, 0.6662, 0.55], ["Si", 0.3329, 0.9998, 0.5493], ["Si", 0.1663, 0.1659, 0.5492], ["Si", 0.3334, 0.5002, 0.5493], ["Si", 0.4993, 0.8341, 0.5492], ["Si", 0.5008, 0.3342, 0.5494], ["Si", 0.6664, 0.6665, 0.5489], ["Si", 0.8325, 0.9998, 0.5492], ["Si", 0.666, 0.1661, 0.5498], ["Si", 0.8335, 0.4996, 0.5494], ["Si", 0.9999, 0.833, 0.5493], ["Si", 0.9992, 0.3328, 0.5496], ["C", 0.1667, 0.5, 0.5355], ["C", 0.3333, 0.8333, 0.5355], ["C", 0.1667, 1.0, 0.5355], ["C", 0.3333, 0.3333, 0.5355], ["C", 0.5, 0.6667, 0.5355], ["C", 0.5, 0.1667, 0.5355], ["C", 0.6667, 0.5, 0.5355], ["C", 0.8333, 0.8333, 0.5355], ["C", 0.6667, 1.0, 0.5355], ["C", 0.8333, 0.3333, 0.5355], ["C", 0.0, 0.6667, 0.5355], ["C", 0.0, 0.1667, 0.5355], ["Si", 0.1667, 0.5, 0.4937], ["Si", 0.3333, 0.8333, 0.4937], ["Si", 0.1667, 1.0, 0.4937], ["Si", 0.3333, 0.3333, 0.4937], ["Si", 0.5, 0.6667, 0.4937], ["Si", 0.5, 0.1667, 0.4937], ["Si", 0.6667, 0.5, 0.4937], ["Si", 0.8333, 0.8333, 0.4937], ["Si", 0.6667, 1.0, 0.4937], ["Si", 0.8333, 0.3333, 0.4937], ["Si", 0.0, 0.6667, 0.4937], ["Si", 0.0, 0.1667, 0.4937], ["C", 0.1667, 0.6667, 0.4798], ["C", 0.3333, 0.0, 0.4798], ["C", 0.1667, 0.1667, 0.4798], ["C", 0.3333, 0.5, 0.4798], ["C", 0.5, 0.8333, 0.4798], ["C", 0.5, 0.3333, 0.4798], ["C", 0.6667, 0.6667, 0.4798], ["C", 0.8333, 0.0, 0.4798], ["C", 0.6667, 0.1667, 0.4798], ["C", 0.8333, 0.5, 0.4798], ["C", 0.0, 0.8333, 0.4798], ["C", 0.0, 0.3333, 0.4798], ["Si", 0.1667, 0.6667, 0.4381], ["Si", 0.3333, 0.0, 0.4381], ["Si", 0.1667, 0.1667, 0.4381], ["Si", 0.3333, 0.5, 0.4381], ["Si", 0.5, 0.8333, 0.4381], ["Si", 0.5, 0.3333, 0.4381], ["Si", 0.6667, 0.6667, 0.4381], ["Si", 0.8333, 0.0, 0.4381], ["Si", 0.6667, 0.1667, 0.4381], ["Si", 0.8333, 0.5, 0.4381], ["Si", 0.0, 0.8333, 0.4381], ["Si", 0.0, 0.3333, 0.4381], ["C", 1.0, 0.5, 0.4243], ["C", 0.1667, 0.8333, 0.4243], ["C", 0.0, 0.0, 0.4243], ["C", 0.1667, 0.3333, 0.4243], ["C", 0.3333, 0.6667, 0.4243], ["C", 0.3333, 0.1667, 0.4243], ["C", 0.5, 0.5, 0.4243], ["C", 0.6667, 0.8333, 0.4243], ["C", 0.5, 1.0, 0.4243], ["C", 0.6667, 0.3333, 0.4243], ["C", 0.8333, 0.6667, 0.4243], ["C", 0.8333, 0.1667, 0.4243], ["Si", 1.0, 0.5, 0.3826], ["Si", 0.1667, 0.8333, 0.3826], ["Si", 0.0, 0.0, 0.3826], ["Si", 0.1667, 0.3333, 0.3826], ["Si", 0.3333, 0.6667, 0.3826], ["Si", 0.3333, 0.1667, 0.3826], ["Si", 0.5, 0.5, 0.3826], ["Si", 0.6667, 0.8333, 0.3826], ["Si", 0.5, 1.0, 0.3826], ["Si", 0.6667, 0.3333, 0.3826], ["Si", 0.8333, 0.6667, 0.3826], ["Si", 0.8333, 0.1667, 0.3826], ["C", 0.1667, 0.6667, 0.3686], ["C", 0.3333, 0.0, 0.3686], ["C", 0.1667, 0.1667, 0.3686], ["C", 0.3333, 0.5, 0.3686], ["C", 0.5, 0.8333, 0.3686], ["C", 0.5, 0.3333, 0.3686], ["C", 0.6667, 0.6667, 0.3686], ["C", 0.8333, 0.0, 0.3686], ["C", 0.6667, 0.1667, 0.3686], ["C", 0.8333, 0.5, 0.3686], ["C", 0.0, 0.8333, 0.3686], ["C", 0.0, 0.3333, 0.3686], ["H", 0.1667, 0.6667, 0.345], ["H", 0.3333, 0.0, 0.345], ["H", 0.1667, 0.1667, 0.345], ["H", 0.3333, 0.5, 0.345], ["H", 0.5, 0.8333, 0.345], ["H", 0.5, 0.3333, 0.345], ["H", 0.6667, 0.6667, 0.345], ["H", 0.8333, 0.0, 0.345], ["H", 0.6667, 0.1667, 0.345], ["H", 0.8333, 0.5, 0.345], ["H", 0.0, 0.8333, 0.345], ["H", 0.0, 0.3333, 0.345], ["Si", 0.0023, 0.5024, 0.001], ["Si", 0.1675, 0.8335, 0.0003], ["Si", 0.0013, 0.0025, 0.9996], ["Si", 0.1701, 0.3351, 0.0011], ["Si", 0.3354, 0.6673, 0.0002], ["Si", 0.3315, 0.165, 0.9986], ["Si", 0.503, 0.5029, 0.9995], ["Si", 0.6706, 0.8343, 0.0002], ["Si", 0.5046, 0.0024, 0.0], ["Si", 0.6692, 0.3319, 0.9998], ["Si", 0.8323, 0.6636, 0.0005], ["Si", 0.835, 0.1657, 0.9997], ["C", 0.1698, 0.6692, 0.0142], ["C", 0.3357, 0.0005, 0.0131], ["C", 0.1681, 0.1674, 0.014], ["C", 0.3361, 0.5015, 0.0144], ["C", 0.5027, 0.8348, 0.0136], ["C", 0.5007, 0.3326, 0.012], ["C", 0.6682, 0.6677, 0.0143], ["C", 0.8354, 0.0009, 0.014], ["C", 0.6693, 0.1672, 0.0139], ["C", 0.8332, 0.4983, 0.0146], ["C", 0.0007, 0.8337, 0.0132], ["C", 0.0012, 0.3331, 0.0134], ["Si", 0.1675, 0.6675, 0.0557], ["Si", 0.3338, 1.0, 0.0552], ["Si", 0.1669, 0.1666, 0.0555], ["Si", 0.3341, 0.5005, 0.0557], ["Si", 0.5004, 0.8335, 0.0554], ["Si", 0.4998, 0.3331, 0.0548], ["Si", 0.6666, 0.6667, 0.0556], ["Si", 0.8337, 0.0001, 0.0556], ["Si", 0.6672, 0.1667, 0.0555], ["Si", 0.8329, 0.4994, 0.0558], ["Si", 0.9999, 0.8333, 0.0553], ["Si", 0.9998, 0.3329, 0.0554], ["C", 0.1667, 0.5, 0.0693], ["C", 0.3333, 0.8333, 0.0693], ["C", 0.1667, 1.0, 0.0693], ["C", 0.3333, 0.3333, 0.0693], ["C", 0.5, 0.6667, 0.0693], ["C", 0.5, 0.1667, 0.0693], ["C", 0.6667, 0.5, 0.0693], ["C", 0.8333, 0.8333, 0.0693], ["C", 0.6667, 1.0, 0.0693], ["C", 0.8333, 0.3333, 0.0693], ["C", 0.0, 0.6667, 0.0693], ["C", 0.0, 0.1667, 0.0693], ["Si", 0.1667, 0.5, 0.1111], ["Si", 0.3333, 0.8333, 0.1111], ["Si", 0.1667, 1.0, 0.1111], ["Si", 0.3333, 0.3333, 0.1111], ["Si", 0.5, 0.6667, 0.1111], ["Si", 0.5, 0.1667, 0.1111], ["Si", 0.6667, 0.5, 0.1111], ["Si", 0.8333, 0.8333, 0.1111], ["Si", 0.6667, 1.0, 0.1111], ["Si", 0.8333, 0.3333, 0.1111], ["Si", 0.0, 0.6667, 0.1111], ["Si", 0.0, 0.1667, 0.1111], ["C", 0.1667, 0.6667, 0.1251], ["C", 0.3333, 0.0, 0.1251], ["C", 0.1667, 0.1667, 0.1251], ["C", 0.3333, 0.5, 0.1251], ["C", 0.5, 0.8333, 0.1251], ["C", 0.5, 0.3333, 0.1251], ["C", 0.6667, 0.6667, 0.1251], ["C", 0.8333, 0.0, 0.1251], ["C", 0.6667, 0.1667, 0.1251], ["C", 0.8333, 0.5, 0.1251], ["C", 0.0, 0.8333, 0.1251], ["C", 0.0, 0.3333, 0.1251], ["Si", 0.1667, 0.6667, 0.1667], ["Si", 0.3333, 0.0, 0.1667], ["Si", 0.1667, 0.1667, 0.1667], ["Si", 0.3333, 0.5, 0.1667], ["Si", 0.5, 0.8333, 0.1667], ["Si", 0.5, 0.3333, 0.1667], ["Si", 0.6667, 0.6667, 0.1667], ["Si", 0.8333, 0.0, 0.1667], ["Si", 0.6667, 0.1667, 0.1667], ["Si", 0.8333, 0.5, 0.1667], ["Si", 0.0, 0.8333, 0.1667], ["Si", 0.0, 0.3333, 0.1667], ["C", 1.0, 0.5, 0.1805], ["C", 0.1667, 0.8333, 0.1805], ["C", 0.0, 0.0, 0.1805], ["C", 0.1667, 0.3333, 0.1805], ["C", 0.3333, 0.6667, 0.1805], ["C", 0.3333, 0.1667, 0.1805], ["C", 0.5, 0.5, 0.1805], ["C", 0.6667, 0.8333, 0.1805], ["C", 0.5, 1.0, 0.1805], ["C", 0.6667, 0.3333, 0.1805], ["C", 0.8333, 0.6667, 0.1805], ["C", 0.8333, 0.1667, 0.1805], ["Si", 1.0, 0.5, 0.2223], ["Si", 0.1667, 0.8333, 0.2223], ["Si", 0.0, 0.0, 0.2223], ["Si", 0.1667, 0.3333, 0.2223], ["Si", 0.3333, 0.6667, 0.2223], ["Si", 0.3333, 0.1667, 0.2223], ["Si", 0.5, 0.5, 0.2223], ["Si", 0.6667, 0.8333, 0.2223], ["Si", 0.5, 1.0, 0.2223], ["Si", 0.6667, 0.3333, 0.2223], ["Si", 0.8333, 0.6667, 0.2223], ["Si", 0.8333, 0.1667, 0.2223], ["C", 0.1667, 0.6667, 0.2362], ["C", 0.3333, 0.0, 0.2362], ["C", 0.1667, 0.1667, 0.2362], ["C", 0.3333, 0.5, 0.2362], ["C", 0.5, 0.8333, 0.2362], ["C", 0.5, 0.3333, 0.2362], ["C", 0.6667, 0.6667, 0.2362], ["C", 0.8333, 0.0, 0.2362], ["C", 0.6667, 0.1667, 0.2362], ["C", 0.8333, 0.5, 0.2362], ["C", 0.0, 0.8333, 0.2362], ["C", 0.0, 0.3333, 0.2362], ["H", 0.1667, 0.6667, 0.2598], ["H", 0.3333, 0.0, 0.2598], ["H", 0.1667, 0.1667, 0.2598], ["H", 0.3333, 0.5, 0.2598], ["H", 0.5, 0.8333, 0.2598], ["H", 0.5, 0.3333, 0.2598], ["H", 0.6667, 0.6667, 0.2598], ["H", 0.8333, 0.0, 0.2598], ["H", 0.6667, 0.1667, 0.2598], ["H", 0.8333, 0.5, 0.2598], ["H", 0.0, 0.8333, 0.2598], ["H", 0.0, 0.3333, 0.2598], ["N", 0.1662, 0.8503, 0.6436], ["O", 0.2094, 0.9019, 0.6961], ["O", 0.7048, 0.5269, 0.9095], ["N", 0.6136, 0.5764, 0.7519], ["O", 0.8294, 0.1512, 0.9631], ["O", 0.9763, 0.2008, 0.7437], ["Al", 0.3155, 0.8638, 0.6667], ["N", 0.4993, 0.6713, 0.9134], ["N", 0.8295, 0.1038, 0.8512], ["N", 0.0023, 0.0074, 0.9611], ["Al", 0.5406, 0.2578, 0.8346], ["N", 0.6672, 0.009, 0.9153], ["Ta", 0.2705, 0.463, 0.822], ["O", 0.3467, 0.4954, 0.6881], ["N", 0.7423, 0.8586, 0.7433], ["Al", 0.3589, 0.8466, 0.8403], ["Al", 0.4957, 0.1774, 0.657], ["O", 0.4749, 0.0044, 0.6429], ["Al", 0.8363, 0.4901, 0.9435], ["Ta", 0.4495, 0.406, 0.7683], ["Ta", 0.3626, 0.204, 0.8975], ["O", 0.763, 0.0347, 0.697], ["O", 0.1613, 0.4983, 0.9168], ["N", 0.9072, 0.8488, 0.6896], ["O", 0.7893, 0.7564, 0.8032], ["O", 0.979, 0.4688, 0.6423], ["N", 0.6491, 0.0696, 0.7477], ["N", 0.6815, 0.5079, 0.6969], ["O", 0.7858, 0.3044, 0.7027], ["Al", 0.2354, 0.7333, 0.7857], ["O", 0.1881, 0.3499, 0.9649], ["O", 0.1641, 0.8396, 0.9628], ["O", 0.6299, 0.7537, 0.695], ["N", 0.1907, 0.0086, 0.9045], ["O", 0.5794, 0.3159, 0.7498], ["O", 0.9221, 0.6981, 0.7387], ["Ta", 0.6862, 0.6578, 0.9357], ["Al", 0.5679, 0.0099, 0.7883], ["Al", 0.6505, 0.1735, 0.9354], ["O", 0.4874, 0.1756, 0.6942], ["O", 0.3089, 0.1435, 0.9629], ["O", 0.9828, 0.9915, 0.6403], ["Al", 0.8619, 0.3189, 0.6645], ["O", 0.5253, 0.0102, 0.9633], ["Ta", 0.898, 0.6609, 0.8112], ["N", 0.9878, 0.6341, 0.9125], ["O", 0.3862, 0.1861, 0.857], ["O", 0.4723, 0.7627, 0.7551], ["Al", 0.0137, 0.1643, 0.8661], ["Ta", 0.1172, 0.8512, 0.7338], ["O", 0.9767, 0.0696, 0.7989], ["Al", 0.0764, 0.8825, 0.8708], ["Ta", 0.6268, 0.7407, 0.7744], ["Ta", 0.8581, 0.0145, 0.9356], ["O", 0.1428, 0.3276, 0.8499], ["O", 0.4985, 0.9665, 0.8653], ["Al", 0.367, 0.9626, 0.8921], ["Al", 0.9847, 0.3609, 0.9043], ["O", 0.2328, 0.869, 0.8623], ["N", 0.4947, 0.1533, 0.9112], ["Al", 0.6697, 0.9897, 0.8743], ["Ta", 0.1406, 0.6608, 0.9363], ["O", 0.8196, 0.4779, 0.7945], ["Al", 0.0955, 0.9414, 0.6687], ["Ta", 0.1028, 0.1641, 0.7658], ["Ta", 0.3315, 0.4875, 0.9393], ["Ta", 0.8478, 0.5171, 0.8781], ["Ta", 0.4921, 0.6569, 0.8694], ["N", 0.1333, 0.0128, 0.7537], ["O", 0.3358, 0.8255, 0.9173], ["O", 0.6842, 0.3898, 0.8551], ["O", 0.3405, 0.6702, 0.8505], ["N", 0.3388, 0.671, 0.9618], ["O", 0.8221, 0.8456, 0.9146], ["O", 0.1491, 0.125, 0.6846], ["N", 0.6632, 0.8172, 0.8574], ["O", 0.3372, 0.6828, 0.6406], ["O", 0.8301, 0.1572, 0.6426], ["Al", 0.6615, 0.3241, 0.7834], ["O", 0.4407, 0.49, 0.8481], ["O", 0.4308, 0.8145, 0.6894], ["O", 0.8175, 0.6534, 0.6393], ["O", 0.34, 0.3657, 0.9089], ["O", 0.2431, 0.3059, 0.7959], ["O", 0.2175, 0.7672, 0.7485], ["O", 0.0056, 0.3017, 0.688], ["O", 0.9813, 0.1864, 0.9049], ["O", 0.5199, 0.3444, 0.8023], ["O", 0.0812, 0.7538, 0.7976], ["O", 0.5174, 0.5198, 0.642], ["Ta", 0.1777, 0.3077, 0.6802], ["O", 0.4471, 0.5596, 0.7933], ["Al", 0.6793, 0.5044, 0.657], ["Ta", 0.4728, 0.6702, 0.6672], ["N", 0.6503, 0.8194, 0.6421], ["O", 0.1916, 0.5574, 0.8005], ["O", 0.0084, 0.9957, 0.8563], ["O", 0.6166, 0.1776, 0.8077], ["N", 0.0043, 0.5229, 0.9641], ["Ta", 0.5907, 0.896, 0.7258], ["Al", 0.8282, 0.1845, 0.723], ["Al", 0.1603, 0.9951, 0.9456], ["O", 0.8163, 0.3366, 0.9189], ["O", 0.6832, 0.3265, 0.9632], ["O", 0.9604, 0.4318, 0.8709], ["N", 0.9287, 0.6929, 0.8536], ["N", 0.503, 0.5189, 0.9613], ["N", 0.677, 0.8394, 0.9614], ["Al", 0.6274, 0.3214, 0.7116], ["O", 0.1751, 0.3305, 0.6401], ["N", 0.3895, 0.8835, 0.8023], ["Ta", 0.8152, 0.9365, 0.6678], ["O", 0.6725, 0.9252, 0.8], ["Ta", 0.5126, 0.8367, 0.9379], ["Ta", 0.8279, 0.9595, 0.8273], ["Ta", 0.7607, 0.687, 0.718], ["N", 0.8108, 0.641, 0.9629], ["N", 0.6704, 0.3324, 0.6439], ["O", 0.3474, 0.1767, 0.64], ["O", 0.291, 0.3161, 0.7424]]}, "definitions": "The barrier for holes is the channel's valence edge less the insulator's, and that for electrons is the insulator's conduction edge less the channel's. By our own rule, the glass's valence edge passes over one filled level for every 20 anions, which in oxides usually puts it 0.2 to 0.7 eV under the highest, and with nitrogen can put it further. Its conduction edge passes over up to as many empty levels that are spread over fewer than ten atoms.", "run_times": ["r²SCAN and HSE06 on the channel's crystal (8 atoms): 8 s on 16 vCPUs (Intel Xeon).", "melt, quench and vibrations of the glass with PET-MAD, 6 runs (115 atoms): 1,092 to 2,468 s each on 4 vCPUs (AMD EPYC, Intel Xeon).", "r²SCAN relaxation of the glass in the DFT code, 6 runs (115 atoms): 115 to 683 s each on 16 vCPUs (AMD EPYC).", "levels of the glass in the DFT code, once with HSE06 and twice with dielectric-dependent PBE0, 6 runs (115 atoms): 207 to 1,092 s each on 16 vCPUs (AMD EPYC).", "melt and quench of the insulator on the channel with PET-MAD, 10 runs (288 atoms): 711 to 1,909 s each on 16 vCPUs (AMD EPYC, Intel Xeon).", "r²SCAN relaxation of the stack in the DFT code, 10 runs (384 atoms): 188 to 749 s each on 16 vCPUs (AMD EPYC, Intel Xeon)."]}